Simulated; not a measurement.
{"formula": "Ca5Mg2Zn2Ga", "space_group": "P4/mbm", "property": "orbital make-up of the electronic states", "method": {"name": "r²SCAN, with Löwdin's projections of the states", "program": "our DFT code", "known_error": "In our tests on 61 crystals, our DFT code and VASP agreed within 0.05 eV on a centre and 1 point on a share nine times in ten, but another choice of orbitals often changes a share by 10 to 60% of itself, and typically moves a centre by 0.1 eV, or by 0.3 for an early metal's d and 0.7 for a metal's p."}, "notes": ["Our DFT code projects the states on free atoms' orbitals, made orthogonal by Löwdin's method, and our own script averages over energy, so counts and shares are approximate.", "A shell's centre is the mean energy of the middle 80% of its filled states, over all its element's atoms, and its marks are the means around their 10% and 90% points. Its count includes its share of the bonds, so a formally empty shell has one too.", "In our tests against measurement (in arXiv:1505.05245 and arXiv:2007.11150), r²SCAN put the d states of Zn and Cd 1.6 to 3.2 eV too high.", "Energies are from the Fermi level, and states are counted down to −17 eV. A shell may have gaps between its marks, so its centre is a mean and needn't be a level. Weight in a distant band can pull a mark far out, and the centre too.", "Densities of states are of both spins, and are converged to about 5%, except beside narrow peaks and in dips. Those at the Fermi level are averaged over about 0.1 eV, so beside a steep edge they take in its tail.", "The empty d shell of Ca is projected on for the shares, and not for the counts.", "The d shell of Ca is wide enough to take in part of the neighbours' states, so its weight at the Fermi level can be too high."], "caution": "Some of these results are doubtful; see the notes after them.", "values": {"filled_shells": {"Zn 3d": {"electrons_per_atom": 10.0, "centre_eV": -7.46, "lower_mark_eV": -7.5, "upper_mark_eV": -7.4}, "Ga 4s": {"electrons_per_atom": 1.7, "centre_eV": -5.89, "lower_mark_eV": -6.9, "upper_mark_eV": -2.9}, "Ga 4p": {"electrons_per_atom": 3.5, "centre_eV": -1.29, "lower_mark_eV": -2.7, "upper_mark_eV": -0.3}}, "states_at_the_fermi_level_per_eV_per_atom": 0.72, "mean_states_per_eV_per_atom_in_ranges_from_the_fermi_level": {"−1.5 to 0 eV": 0.56, "−0.3 to 0 eV": 0.64, "0 to 0.3 eV": 0.71, "0 to 1.5 eV": 0.61}, "shares_at_the_fermi_level_percent": {"Ca 3d": 46, "Ga 4p": 11, "the rest": 42}, "states_at_the_fermi_level_per_eV_per_atom_of_its_element": {"Ca 3d": 0.67, "Zn 3d": 0.004, "Ga 4s": 0.031, "Ga 4p": 0.79}}, "structure": {"cell": {"a": 12.308, "c": 3.745}, "sites": [["Ca", "2c", 0, 0.5, 0.5], ["Ca", "8j", 0.0463, 0.1971, 0.5], ["Mg", "4g", 0.188, 0.688, 0], ["Zn", "4g", 0.3602, 0.8602, 0], ["Ga", "2a", 0, 0, 0]], "relaxed_in": "r²SCAN", "starting_structure": "a calculated one from the Alexandria database"}, "ground_state": {"method": "r²SCAN", "program": "our DFT code", "energy_above_hull_meV_per_atom": 106, "magnetic_order": "none"}, "notes_on_the_results": {"notes": ["Within 1.5 eV of the Fermi level the density of states, per eV and atom and averaged over about 0.1 eV, is highest (0.79) at +0.30 eV. Within 1.5 eV of the Fermi level it is lowest (0.35) at −1.40 eV.", "The rest of the states lies in shells that aren't named, such as most elements' outer s, or in no orbital, as between the atoms. At the Fermi level it is so large that the named shells are a poor description. Most metals' empty p shells aren't projected on, so their neighbours' counts and shares take in part of that weight."]}, "run_times": {"this_property": ["Our DFT code, r²SCAN single point with density of states, 2 runs (20 atoms, 90 k-points, 648-point k-mesh for the density of states): 61 to 71 s each on 16 vCPUs (Intel Xeon).", "Of these, the runs added for the analysis of the shells (methods run: r²SCAN) used 19 vCPU-minutes.", "Of these, the runs added for the analysis of the Fermi level (methods run: r²SCAN) used 16 vCPU-minutes.", "A calculation may also rest on runs that weren't added for it."]}}